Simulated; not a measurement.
{"formula": "Na2Ca3HfO6", "space_group": "C2/m", "property": "refractive index and optical absorption", "method": {"name": "r²SCAN by independent particles, moved to HSE06's gap, without excitons, local fields, phonons or spin–orbit coupling", "program": "dft", "known_error": "In our tests on 54 crystals with direct gaps over 1.2 eV, it missed the refractive index measured below the gap by 3% on average, while Abbe numbers were about a quarter too high, and absorption near the edge was often only half the measured."}, "notes": ["Coordinates of k are in the reciprocal axes of the conventional cell.", "The remaining notes are on the crystal's structure and ground state.", "The gap in r²SCAN is typically 20 to 30% too narrow, by our tests."], "structure": {"cell": {"a": 5.818, "b": 9.985, "c": 5.668, "beta": 110.29}, "sites": [["Na", "4g", 0, 0.1653, 0], ["Ca", "2c", 0, 0, 0.5], ["Ca", "4h", 0, 0.3286, 0.5], ["Hf", "2b", 0, 0.5, 0], ["O", "4i", 0.286, 0, 0.2365], ["O", "8j", 0.2287, 0.3512, 0.2429]], "relaxed_in": "r²SCAN", "starting_structure": "a calculated one from the Alexandria database"}, "values": {"refractive_index_at_long_wavelengths": 1.82, "electronic_permittivity": 3.33, "refractive_index_at_589_nm": 1.85, "refractive_index_at_589_nm_by_polarisation": {"along b": 1.84, "at 7° from a": 1.85, "nearly perpendicular to the ab plane": 1.87}, "birefringence_at_long_wavelengths": 0.027, "birefringence_at_589_nm": 0.03, "abbe_number": 43, "onset_of_direct_absorption_at_1_per_μm_eV": 6.13, "onset_above_band_gap_eV": 0.47, "onset_of_direct_absorption_at_10_per_μm_eV": 6.26, "direct_absorption_at_589_nm_per_μm": 0, "efficiency_of_an_ideal_solar_cell_0.5_μm_thick_by_direct_absorption_percent": 0.0}, "ground_state": {"method": "r²SCAN", "program": "dft", "energy_above_hull_meV_per_atom": 31, "magnetic_order": "none"}, "notes_on_the_results": {"notes": ["Every transition is moved up by 1.11 eV, which makes the least direct gap 5.91 eV, as in HSE06. The band gap in HSE06 is 5.66 eV, and without phonons nothing is absorbed between the two.", "The transition across r²SCAN's least direct gap, at the zone-boundary point k = (0, 1, 0), is weak: its Kane energy 2|p|²/m is 0.05 eV, as a mean over polarisations. The first transition at that point whose mean Kane energy is 1 eV or more lies 0.25 eV higher.", "The polarisations' onsets lie close together: their spread, from where one reaches 1 per μm to where all do, is 0.06 eV.", "Up to 13 eV, the mean ε₂, smoothed by 0.1 eV, has peaks of 4.1 at 7.5 eV, 3.8 at 9.5 eV and 4.1 at 10.9 eV.", "The onsets share the error of HSE06's gap. In our tests on crystals other than halides to which it gave 4 to 6 eV, HSE06 missed 14 measured band gaps by 0.4 eV on average, nearly always too narrow, and 28 edges of absorption by as much, either way."]}, "run_times": {"this_property": ["HSE06 single point with band energies (12 atoms, 36 k-points, bands at 3 k-points): 18 s on 16 vCPUs (Intel Xeon).", "r²SCAN single point with independent-particle optics (12 atoms, 5×5×5 k-mesh, 110 bands, k·p interpolation between the k-points): 73 s on 4 vCPUs (Intel Xeon).", "r²SCAN single point with independent-particle optics (12 atoms, 5×5×5 k-mesh, 1 k-point for the optics, 43 empty bands): 31 s on 4 vCPUs (Intel Xeon).", "Together these used 12 vCPU-minutes."]}}